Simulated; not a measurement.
{"step": "PH* → H* + P*", "face": "NiAl(100)", "about": "Part of a network of reactions for the thermal atomic layer deposition of NiAl on itself. The slab was cut from the crystal at rev-vdW-DF2's lattice (a = 2.881 Å), and is 8.6 Å thick, with its lowest 57% of atoms held and Al outermost. In rev-vdW-DF2 its surface energy is 26% above that of the lowest face that was tried, (110), at chemical potentials midway between those of the film's equilibria with its two neighbouring solids. In rev-vdW-DF2's tests of this slab with Cl, CO and an adatom, a finer k-mesh than the energies' moved an energy of adsorption by up to 0.02 eV (1.4%), a wider cell (where the site was the same) by 0.007 eV (0.4%), and more held layers by 0.03 eV (1.9%), where the percentages are of those energies' mean size.", "method": "Plane-wave PAW DFT in our DFT code. rev-vdW-DF2 made the structures and vibrations, from starts that learned potentials proposed, and r²SCAN+rVV10, optB88-vdW and RPBE are single points on those structures. optB88-vdW is close kin to rev-vdW-DF2, so their agreement shows little, and RPBE has no dispersion, so it binds large fragments too weakly. A star marks what is adsorbed. Each fragment is alone in its cell on a clean face, where a film that grows is crowded and rough. Energies are electronic, with no zero-point energy unless they say so. The slab is Al48Ni36, with its lowest 48 atoms held, in a cell of 1.00 nm² by 25 Å, with a dipole correction. Its k-mesh is 2×2 shifted for structures and 3×3 shifted for energies, which are extrapolated from a Gaussian smearing of 0.2 eV. Each energy had a search for lower electronic states. rev-vdW-DF2's also tested for a magnet, and the other methods have spin only where it found one. Wavenumbers are with the slab held still, so by the reduced mass the stretch of a bond to one of its atoms is too low, by up to about half where that atom is much the lighter. Reactants and products are each at their lowest found, and apart, from runs that aren't among those timed here. Atoms count as bonded within 1.22 times the sum of their covalent radii plus 0.1 Å, and hollows of different stacking aren't told apart.", "search": "The learned potential PET-MAD began 18 scans and 40 guesses with the bonds half made, and refined the lowest, which it also tried at 24 other places. Another learned potential climbed from 32 copies of the lowest tops. DFT tried 2 of the lowest paths, and a lower one may exist. Moves between sites and conformers are taken to be faster than the step. One calculator jumped between all these structures, which is the likely cause of any warning on its trajectory's energy.", "known_errors": ["Against 15 barriers of small molecules on Ru, Rh, Ir and NiAl, derived from measurements (three are those of functionals that match molecular beams, one of them RPBE), the mean absolute error was 0.41 eV (46% of the mean size) in rev-vdW-DF2, 0.50 (55%) in r²SCAN+rVV10, 0.35 (39%) in optB88-vdW and 0.16 (18%) in RPBE. On average rev-vdW-DF2 put the 7 from the gas 0.56 eV (77%) too low, the 5 splittings on the surface 0.29 eV (31%) too low and the 3 recombinations 0.28 eV (22%) too high. In rev-vdW-DF2, 29 differences between them of over 0.2 eV (0.87 on average) were 58% off, and 86% had the right sign. So rev-vdW-DF2 missed our pass mark (0.2 eV and 25%, with differences under 50% off and 85% right in sign). RPBE met it. Trends between faces are barely tested. No measured case had a halogen, a precursor or a large ligand, or was on Mo or a silicide.", "A random 162 steps were searched again on PET-MAD alone, about three times as hard and from another seed. In rev-vdW-DF2 its top was over 0.1 eV lower (about 14% of a typical barrier) in 24, and that much higher in 11. Only 10 of the lower ones were converged saddles that lead to the products, and those were at most 0.5 eV lower.", "As a test of the program alone, VASP made r²SCAN+rVV10 single points on the same structures for 1099 steps of smaller fragments without spin. Its barriers differed from our DFT code's by a mean 0.004 eV (0.6% of their mean size), and by at most 0.03."], "outcome": "The top is a saddle that was converged on DFT's forces, with a negative curvature along its mode. DFT relaxations from its two sides gave the structures before and after it. Those could stop at 0.05 eV/Å, so either may be a shelf and no true minimum.", "top_above_the_reactants_eV": {"rev-vdW-DF2": 0.74, "r²SCAN+rVV10": 0.88, "optB88-vdW": 0.74, "RPBE": 0.75, "range": "0.14 eV, 18% of their mean size (0.14 eV without RPBE)"}, "reaction_energy_eV": {"rev-vdW-DF2": -0.63, "r²SCAN+rVV10": -0.63, "optB88-vdW": -0.68, "RPBE": -0.6, "range": "0.08 eV, 13% of their mean size (0.05 eV without RPBE)", "signs": "agree"}, "rates": {"about": "By transition-state theory, at kT/h over the highest in free energy of the top and the two sides, with no tunnelling, diffusion or count of equivalent paths. Where two fragments meet, a constant is per site, and is to be multiplied by both coverages. The adsorbate's atoms vibrate harmonically on a rigid slab, with imaginary modes and those under 50 cm⁻¹ raised to that, which understates the entropy of what is loosely bound.", "°C": [200, 300, 400], "forward": {"rev-vdW-DF2_zero_point_change_to_the_top_eV": -0.07, "rev-vdW-DF2_prefactor_over_the_top_at_300_°C_per_s": "5.0e+12", "log10_rate_constant_per_s": {"rev-vdW-DF2": [5.5, 6.8, 7.7], "r²SCAN+rVV10": [4.0, 5.6, 6.7], "optB88-vdW": [5.5, 6.8, 7.7], "RPBE": [5.4, 6.7, 7.6], "range": [1.5, 1.2, 1.0], "range_without_RPBE": [1.5, 1.2, 1.0]}}, "backward": {"rev-vdW-DF2_zero_point_change_to_the_top_eV": -0.04, "rev-vdW-DF2_prefactor_over_the_top_at_300_°C_per_s": "4.8e+12", "log10_rate_constant_per_s": {"rev-vdW-DF2": [-1.6, 0.9, 2.7], "r²SCAN+rVV10": [-3.1, -0.3, 1.6], "optB88-vdW": [-2.1, 0.5, 2.3], "RPBE": [-1.4, 1.1, 2.8], "range": [1.7, 1.4, 1.2], "range_without_RPBE": [1.5, 1.2, 1.1]}}}, "in_rev-vdW-DF2": {"apart": {"PH*": "P to 4 Al", "H*": "H to 1 Al", "P*": "P to 4 Al"}, "along_the_path": {"before": {"eV_against_the_top_on_the_structures_mesh": -0.75, "parting_P1–H2_Å": 1.45, "bonded": "P to 4 Al"}, "top": {"eV_against_the_top_on_the_structures_mesh": 0.0, "parting_P1–H2_Å": 1.6, "bonded": "P to 4 Al; H to 1 Al"}, "after": {"eV_against_the_top_on_the_structures_mesh": -0.77, "parting_P1–H2_Å": 2.95, "bonded": "P to 4 Al and 1 Ni; H to 1 Al"}}, "at_the_top": {"bonds_to_the_slab_Å": {"P1–Al(s)": [2.52, 2.52, 2.58, 2.78], "H2–Al(s)": [1.84]}, "own_bonds_Å": {"P1–H2": 1.6}, "bader_charge_e": -1.53, "bader_charges_e": {"P1": -1.06, "H2": -0.47}, "work_function_eV": {"clean": 4.22, "with_it": 4.37}, "largest_move_of_a_slab_atom_Å": 0.17, "wavenumbers_cm-1": "57i 173 193 519 565 1220", "structure_Å": "P1 0.00 0.00 1.64; H2 1.57 0.31 1.76; Al(s) -0.49 1.88 0.04; Al(s) 1.92 0.38 -0.04; Al(s) -2.20 -0.44 -0.01; Al(s) 0.26 -1.93 0.04"}}, "run_times": ["a search for a fragment's poses with the learned potential PET-MAD (86 atoms): 88 s on 16 vCPUs (Intel Xeon).", "a search for a step's saddles with the learned potential PET-MAD (86 atoms): 1,226 s on 16 vCPUs (Intel Xeon).", "rev-vdW-DF2 search for a saddle and its ends in our DFT code, with the learned potential PET-MAD choosing the steps, 2 runs (86 atoms): 339 to 630 s each on 16 vCPUs (AMD EPYC, Intel Xeon).", "rev-vdW-DF2 relaxation of a slab in our DFT code (84 atoms): 53 s on 16 vCPUs (Intel Xeon).", "rev-vdW-DF2 single point on a slab in our DFT code, with a search for lower electronic states, 3 runs (84 to 86 atoms): 25 to 516 s each on 16 vCPUs (AMD EPYC, Intel Xeon).", "r²SCAN+rVV10 single point on a slab in our DFT code, with a search for lower electronic states, 2 runs (84 to 86 atoms): 214 to 224 s each on 16 vCPUs (Intel Xeon).", "optB88-vdW single point on a slab in our DFT code, with a search for lower electronic states, 2 runs (84 to 86 atoms): 37 to 48 s each on 16 vCPUs (AMD EPYC, Intel Xeon).", "RPBE single point on a slab in our DFT code, with a search for lower electronic states, 2 runs (84 to 86 atoms): 58 to 100 s each on 16 vCPUs (Intel Xeon).", "searches for saddles and their ends with a learned potential, and not DFT (86 atoms): 17 s on one shared H100.", "rev-vdW-DF2 force constants of an adsorbate by finite differences in our DFT code (86 atoms): 197 s on 16 vCPUs (AMD EPYC)."]}